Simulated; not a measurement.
{"formula": "CsZnSbSe3", "space_group": "P2_1/m", "property": "electric field gradients and quadrupole couplings", "method": {"name": "r²SCAN+rVV10", "program": "dft", "known_error": "In our tests on 74 crystals, 83 quadrupole couplings of various elements lay typically 10% from the measured ones, and within 25% four times in five, though small ones can be far off."}, "notes": ["The gradients are for atoms at rest. Vzz is the tensor's principal value of largest size. A coupling is the size of eQVzz/h, for the isotope's tabulated quadrupole moment Q (Stone, IAEA, INDC(NDS)-0833, 2021). A site's number counts its element's sites in the structure's order.", "Spin–orbit coupling is left out, which can move the gradients at and beside Sb. In our tests it moved some heavy elements' by next to nothing, and Bi's in Bi₂Se₃ by over half.", "The remaining notes are on the crystal's structure and ground state.", "The gap in r²SCAN+rVV10 is typically 20 to 30% too narrow, by our tests."], "caution": "Some of these results are doubtful; see the notes after them.", "structure": {"cell": {"a": 9.739, "b": 4.131, "c": 10.086, "beta": 109.22}, "sites": [["Cs", "2e", 0.1977, 0.25, 0.2422], ["Zn", "2e", 0.0854, 0.25, 0.6114], ["Sb", "2e", 0.6624, 0.25, 0.1283], ["Se", "2e", 0.1342, 0.25, 0.8667], ["Se", "2e", 0.5457, 0.25, 0.8539], ["Se", "2e", 0.8191, 0.25, 0.4682]], "relaxed_in": "r²SCAN+rVV10", "starting_structure": "a calculated one from the Alexandria database"}, "values": {"sites": {"Cs": {"Vzz_1e21_V_per_m2": -6.22, "asymmetry": 0.74, "isotope": "133Cs", "quadrupole_coupling_size_MHz": 0.516, "highest_NQR_line_MHz": 0.104}, "Zn": {"Vzz_1e21_V_per_m2": 1.15, "asymmetry": 0.93, "isotope": "67Zn", "quadrupole_coupling_size_MHz": 3.39, "highest_NQR_line_MHz": 0.907}, "Sb": {"Vzz_1e21_V_per_m2": -10.5, "asymmetry": 0.09, "Vzz_axis": "towards a neighbouring Se", "isotope": "121Sb", "quadrupole_coupling_size_MHz": 138, "highest_NQR_line_MHz": 41.3}, "Se1": {"Vzz_1e21_V_per_m2": -4.26, "asymmetry": 0.97}, "Se2": {"Vzz_1e21_V_per_m2": 16.4, "asymmetry": 0.14}, "Se3": {"Vzz_1e21_V_per_m2": -7.05, "asymmetry": 0.61}}}, "ground_state": {"method": "r²SCAN+rVV10", "program": "dft", "energy_above_hull_meV_per_atom": 29, "magnetic_order": "none"}, "notes_on_the_results": {"notes": ["By Löwdin's projections, Sb's p orbital along the axis of Vzz holds 0.83 electrons, and the two across it 0.79 each on average. These counts move charge from anions to cations, so they compare only between sites with like neighbours, and to about 0.03 electron. In our tests an imbalance of under 0.2 electron followed the gradient poorly.", "Where the asymmetry is near 1, Vzz's sign and axis say little."]}, "run_times": {"this_property": ["r²SCAN+rVV10 single point with electric field gradients (12 atoms, 100 k-points): 19 s on 16 vCPUs (Intel Xeon).", "r²SCAN+rVV10 single point (12 atoms, 100 k-points): 24 s on 16 vCPUs (Intel Xeon).", "Together these used 11 vCPU-minutes."]}}